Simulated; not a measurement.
{"formula": "Y2Al2SnSi", "space_group": "Amm2", "property": "Bader charges", "method": {"name": "r²SCAN, with Bader's analysis of the density", "program": "our DFT code", "known_error": "In our tests on over 100 crystals, our DFT code's and VASP's mean charges of an element differed by 0.01 e in the median, and by about 0.3 e at most, in perchlorates, where our DFT code's match a calculation with all the electrons."}, "notes": ["A Bader charge is not an oxidation state: in a salt it's usually smaller, and in an alloy it also counts how the atoms share the space.", "Our own script averages the atoms' charges, and gives any maximum of the density on a bond between two like atoms of a non-metal or metalloid to those atoms.", "Electrons between the atoms, as in an electride, count as an atom's unless the density has a maximum there.", "The values leave out spin–orbit coupling."], "structure": {"cell": {"a": 5.907, "b": 4.106, "c": 10.689}, "sites": [["Y", "2a", 0, 0, 0], ["Y", "2b", 0.5, 0, 0.3769], ["Al", "4c", 0.2662, 0, 0.6755], ["Sn", "2a", 0, 0, 0.2884], ["Si", "2b", 0.5, 0, 0.079]], "relaxed_in": "r²SCAN", "starting_structure": "a calculated one from the Open Quantum Materials Database"}, "values": {"mean_charges_e": {"Y": 1.55, "Al": 0.5, "Sn": -1.88, "Si": -2.22}, "mean_basin_volumes_Å3": {"Y": 16.7, "Al": 16.5, "Sn": 33.3, "Si": 30.0}}, "ground_state": {"method": "r²SCAN", "program": "our DFT code", "energy_above_hull_meV_per_atom": 49, "magnetic_order": "none"}, "run_times": {"this_property": ["Our DFT code, r²SCAN single point with Bader charges (6 atoms, 672 k-points): 21 s on 4 vCPUs (AMD EPYC)."]}}